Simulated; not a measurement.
{"formula": "CaGaO(BO3)", "space_group": "Ccc2", "property": "point defect", "of": {"defect": "N on O's site", "site": ["O", "8d", 0.1971, 0.3641, 0.3229]}, "method": {"name": "HSE06 supercell at one k-point, with the atoms held where r²SCAN left them after a search in PBEsol, and corrected for its size", "program": "VASP 6.6.1, with our DFT code for the band gap and the permittivities, and pydefect 0.10.1 for the correction"}, "notes": ["Only the nearest neighbours are listed, so longer bonds may be left out.", "The remaining notes are on the crystal's structure and ground state.", "The gap in r²SCAN is typically 20 to 30% too narrow, by our tests."], "caution": "Some of these results are doubtful; see the notes after them.", "values": {"host_band_gap_eV": 5.86, "stable_charges": null, "transition_levels": [{"charges": "+3/+2", "above_valence_band_eV": 0.59, "below_conduction_band_eV": 5.27}, {"charges": "+2/0", "above_valence_band_eV": null, "below_conduction_band_eV": null}, {"charges": "0/-1", "above_valence_band_eV": 2.95, "below_conduction_band_eV": 2.91}]}, "structure": {"cell": {"a": 8.302, "b": 15.485, "c": 5.846}, "sites": [["Ca", "8d", 0.1421, 0.0909, 0], ["Ga", "8d", 0.0178, 0.2941, 0.2731], ["B", "8d", 0.24, 0.3917, 0.5401], ["O", "8d", 0.0368, 0.2288, 0.0182], ["O", "8d", 0.129, 0.0569, 0.5735], ["O", "8d", 0.1528, 0.3701, 0.7333], ["O", "8d", 0.1971, 0.3641, 0.3229]], "relaxed_in": "r²SCAN", "starting_structure": "a measured one from the Crystallography Open Database"}, "ground_state": {"method": "r²SCAN", "program": "our DFT code", "energy_above_hull_meV_per_atom": 10, "magnetic_order": "none"}, "notes_on_the_results": {"notes": ["Charges from +3 to −1 were calculated, in a supercell of 84 atoms whose images lie 10.2 Å apart. There, at one mean-value k-point, away from Γ, VASP relaxed 19 defect structures with PBEsol, and then, with r²SCAN, the best at each charge that the defect held. A relaxation stops, often at its first step in the second functional, once it is predicted to gain under 4 meV more in the first or 8 meV in the second, and that gain is counted. One that runs out of steps may have up to 50 meV left. The size correction (after Kumagai and Oba) uses a static permittivity of 5.7 to 8.0 by axis. Of three sites it is on the one that is lowest at a charge of −1, by 0.20 and 0.30 eV in PBEsol. Its other charges were started only there, and on another site its levels may differ. Of the four sites that O has, only three were calculated.", "VASP then ran HSE06 on five of the defect's structures and on the perfect cell, with the atoms held. Those are the states that were stable in r²SCAN or might become so, and the hybrid hasn't tested any other charge. The valence-band top is the perfect cell's highest level, moved by r²SCAN's step from its k-point to the true top, and the gap of 5.9 eV is HSE06's by our DFT code.", "The study in r²SCAN has these doubts. The closed shell at a charge of +1 came out unstable beside a stable open one, from whose structure it wasn't started. So a lower form or spin of it may have been missed, and its energy and levels aren't settled. The hybrid ran only on its structures, so a level beside a charge of +1 isn't settled here either.", "As the Fermi level rises through the gap, the defect's charge seems to go from +3 to +2, then 0, then −1. (+3/+2) lies 0.59 eV above the valence-band top and 5.27 eV below the conduction-band bottom. (+2/0) isn't settled, and came out 1.58 eV above the valence-band top and 4.28 eV below the conduction-band bottom. It takes more than one electron at once (negative U), and there the charge +1 lies 0.46 eV higher. (0/−1) lies 2.95 eV above the valence-band top and 2.91 eV below the conduction-band bottom.", "Counting from the valence-band top, the study from r²SCAN's energies, in the same gap, has (+3/+2) at 0.56 eV; (+2/0) at 1.47 eV; (0/−1) at 2.92 eV. Not all of that study's levels are settled.", "At a charge of −1, it has 1 B at 1.40 Å and 1 Ga at 1.84 Å, where O had 1 B at 1.39 Å and 1 Ga at 1.86 Å. At a charge of 0, with one unpaired electron and 82% of the atoms' spin on one N, it has 1 B at 1.48 Å and 1 Ga at 1.91 Å, where O had 1 B at 1.39 Å and 1 Ga at 1.86 Å. At a charge of +2, with one unpaired electron and 91% of the atoms' spin on one O and one N, it has 1 O at 1.33 Å, 1 B at 1.50 Å and 1 Ga at 1.91 Å, where O had 1 B at 1.39 Å and 1 Ga at 1.86 Å, and one O atom has moved 2.5 Å towards the defect's site. At a charge of +3, it has 1 O at 1.23 Å, 1 B at 1.55 Å and 1 Ga at 2.02 Å, where O had 1 B at 1.39 Å and 1 Ga at 1.86 Å, and lies 0.5 Å off the site, and one O atom has moved 1.8 Å towards the defect's site.", "At a charge of +3, HSE06 leaves a force of 1.2 eV/Å, net of any in the perfect cell, on an atom, so that state might gain up to some tenths of an eV by relaxing.", "In the study in r²SCAN, the last hole at a charge of +3 is bound hardly more deeply, if at all, than one that traps itself in the perfect crystal, which gains 1.03 eV with its self-interaction avoided. So it may belong or pass to the host, and that charge may not be stable. HSE06 often makes so wide a gap too narrow, by a few tenths of an eV or, in the widest, by over 2 eV, so levels may lie further from one edge or both than is given, and one just inside the true gap may be missed."], "on_the_method": {"known_error": "Only two deep acceptors' levels were checked, which were 0.06 and 0.13 eV deeper than measured."}}, "run_times": {"this_property": ["Our DFT code, r²SCAN single point (28 atoms, 24 k-points): 9 s on 4 vCPUs (Intel Xeon 6975P-C).", "Our DFT code, HSE06 single point with band energies (28 atoms, 24 k-points, bands at 1 k-point): 1.7 min on 16 vCPUs (AMD EPYC).", "Our DFT code, r²SCAN single point with band energies (28 atoms, 48 k-points, bands at 4 k-points): 30 s on 4 vCPUs (AMD EPYC).", "Our DFT code, r²SCAN DFPT Γ-point phonons, permittivity and Born charges with their ground state (28 atoms, 24 k-points, further k-points of its own for the field's response): 82 s on 16 vCPUs (AMD EPYC).", "pydefect, finite-size charge corrections, 26 runs: 2 to 3 s each on 4 vCPUs, summing to 69 s.", "Its runs, timed or not, include those on the perfect crystal, and the semilocal search for the defect's structures."]}}